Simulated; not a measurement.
{"conductor": "Ti (hcp)", "boundary": "Σ7 (0001) twist boundary", "disorientation_deg": 21.8, "series": ["The resistance of grain boundaries in Ti (hcp): twist on (0001)", "The resistance of the Σ7 (0001) twist boundary in hcp conductors"], "method": "Landauer transmission at zero bias between two semi-infinite perfect crystals, from plane-wave PAW DFT in our DFT code, in r²SCAN, PBEsol and LDA, all on one structure. The junction's potential comes from a slab of 161 atoms, with about 15 Å or more of each crystal, k-points that span 38 Å or more, a Gaussian smearing of 0.1 eV and no search for lower electronic states. Each crystal's potential comes from a bulk run of its own. The plane waves fade out smoothly around 360 eV in r²SCAN, 330 eV in PBEsol and 360 eV in LDA. The conductance per area, G, is averaged over the electrons' energies at 300 K, with the atoms at rest, and is summed over 667 inequivalent k-points in r²SCAN, which the program refined. With G₁ and G₂ the perfect crystals' ballistic conductances, the specific resistance is 1/G − (1/G₁ + 1/G₂)/2, a formula that takes the arriving electrons' directions to be randomised. G is both spins' sum, as if they mixed freely in the crystals. 1 fΩ m² is 10⁻¹⁵ Ω m². In r²SCAN, PBEsol and LDA we left out the program's second self-consistent run, at 300 K and on refined k-points.", "structure_found_by": "The clean boundary is flat, ordered and at 0 K. 1,460 trials on interatomic potentials, ranked by the learned potential PET-MAD, proposed its forms. r²SCAN relaxed the best in a periodic bicrystal, whose boundaries are about 14 Å apart, and this is the lowest that ended soundly, or the simplest that ties with it. It was then set between two perfect crystals at r²SCAN's lattice, which were held at the offset of that bicrystal's grains, and r²SCAN relaxed the 19 Å between them again, in a slab with about 7 Å or more of each.", "tests": "On 15 ordered grain boundaries in 11 conductors, 25 Å of each crystal in the slab changed the resistance by at most 0.5%. Relaxing a region about 10 Å thicker around each of those boundaries changed its resistance by at most 2%. As a second code, SIESTA with TBtrans repeated 200 of our smaller ordered boundaries in PBEsol, on the same structures and by the same formula. Of those, 95 had a guest, and 183 were drawn at random. It gave no result on 2 more. Our DFT code's whole resistance differed from SIESTA's by a median 1.3%, and by at most 20%.", "lab_check": "This method missed its lab check. As a share of what measured polycrystals show for each boundary crossed, which is itself uncertain by up to twofold, the median resistance of clean coincidence boundaries was about 90% in Al, 20% in Cu and 20% in Ni. Against less certain measurements it was about 50% in Au and 80% in Mo. Aluminium's coherent twin resisted 9 times as much as in its one measurement, in each of two programs. Earlier studies by this method missed too, as real boundaries in bulk metals resisted more than the calculated ones.", "doubts": ["Some of these results are doubtful; see the notes after them."], "results": {"r²SCAN": {"specific_resistance_fOhm_m2": 1.92, "conductance_per_fOhm_m2": 0.2955, "perfect_crystal's_ballistic_conductance_per_fOhm_m2": 0.684, "percent_of_channels_reflected": 56.8, "percent_that_must_reflect_for_want_of_a_channel_at_the_same_wavevector_of_this_cell": 5.0, "specific_resistance_by_spin_fOhm_m2": {"up": 3.73, "down": 3.95}, "program's_estimate_of_the_k_sum's_error_in_the_conductance_percent": 0.8}, "PBEsol": {"specific_resistance_fOhm_m2": 1.94, "conductance_per_fOhm_m2": 0.2993, "perfect_crystal's_ballistic_conductance_per_fOhm_m2": 0.714, "percent_of_channels_reflected": 58.1, "percent_that_must_reflect_for_want_of_a_channel_at_the_same_wavevector_of_this_cell": 5.0, "specific_resistance_by_spin_fOhm_m2": {"up": 3.89, "down": 3.89}, "program's_estimate_of_the_k_sum's_error_in_the_conductance_percent": 0.9}, "LDA": {"specific_resistance_fOhm_m2": 1.93, "conductance_per_fOhm_m2": 0.301, "perfect_crystal's_ballistic_conductance_per_fOhm_m2": 0.719, "percent_of_channels_reflected": 58.2, "percent_that_must_reflect_for_want_of_a_channel_at_the_same_wavevector_of_this_cell": 5.0, "specific_resistance_by_spin_fOhm_m2": {"up": 3.88, "down": 3.88}, "program's_estimate_of_the_k_sum's_error_in_the_conductance_percent": 0.9}}, "range_across_methods_as_percent_of_their_mean": 0.9, "resistivity_that_one_such_boundary_across_a_line_every_10_nm_would_add_uOhm_cm": {"r²SCAN": 19.2, "PBEsol": 19.4, "LDA": 19.3}, "copper_calculated_likewise": {"boundary": "Σ5 (210)[001] symmetric tilt boundary", "specific_resistance_fOhm_m2": {"r²SCAN": 0.142, "PBEsol": 0.14, "LAK": 0.146}, "this_boundary's_over_that": {"r²SCAN": 14, "PBEsol": 14}}, "the_boundary": {"about": "In r²SCAN, for the clean boundary in the periodic bicrystal. A bond joins atoms within 3.52 Å. An atom is disturbed if its neighbours lie, as a root mean square, over a tenth of the shortest bond from their places in either grain.", "lattice_constants_A": [2.936, 2.936, 4.638], "energy_J_m2": 0.387, "excess_volume_A3_per_A2": 0.07, "repeat's_area_A2": 52.2, "the_boundary's_plane_is": "no mirror or glide plane", "disturbed_atoms_per_nm2": 26.8, "net_bonds_missing_per_nm2": 3.8, "shortest_distances_A": {"bicrystal": {"Ti–Ti": 2.61}, "bulk": {"Ti–Ti": 2.87}}}, "its_electrons": {"method": "r²SCAN", "percent_reflected_at_0.15_eV_below_the_Fermi_level_at_it_and_0.15_eV_above": [61, 56, 59], "least_and_most_moment_muB": {"Ti": [-0.37, 0.34]}}, "structure": {"repeat_in_the_plane_A": [[6.7266, -3.8836, 0.0], [6.7266, 3.8836, 0.0]], "lower_crystal": {"fills_the_heights_below_A": 4.673, "vectors_A": [[2.8828, -0.5548, 0.0], [-0.9609, 2.774, 0.0], [0.0, 0.0, 4.6383]], "atoms_A": [["Ti", 4.164, 2.219, 3.514], ["Ti", 5.445, 1.11, 5.833]]}, "atoms_between_A": [["Ti", 5.44, 1.113, 5.845], ["Ti", 11.21, -0.005, 5.845], ["Ti", 3.524, -1.112, 5.833], ["Ti", 9.294, -2.217, 5.844], ["Ti", 8.326, 0.557, 5.833], ["Ti", 7.369, 3.331, 5.834], ["Ti", 6.405, -1.664, 5.839], ["Ti", 8.007, -1.107, 8.136], ["Ti", 2.235, 0.001, 8.138], ["Ti", 7.047, 1.659, 8.14], ["Ti", 5.123, -0.554, 8.14], ["Ti", 6.087, -3.328, 8.138], ["Ti", 9.935, 1.115, 8.14], ["Ti", 4.163, 2.22, 8.158], ["Ti", 8.356, 0.559, 10.47], ["Ti", 7.357, 3.307, 10.475], ["Ti", 3.507, -1.086, 10.471], ["Ti", 6.403, -1.66, 10.486], ["Ti", 9.25, -2.226, 10.506], ["Ti", 5.467, 1.082, 10.508], ["Ti", 11.223, 0.036, 10.507], ["Ti", 4.159, 2.22, 12.686], ["Ti", 6.167, -3.339, 12.764], ["Ti", 7.969, -1.035, 12.759], ["Ti", 5.068, -0.624, 12.771], ["Ti", 7.06, 1.599, 12.78], ["Ti", 9.974, 1.156, 12.78], ["Ti", 2.177, 0.019, 12.781], ["Ti", 7.991, -2.287, 15.192], ["Ti", 5.075, -2.729, 15.193], ["Ti", 6.15, 0.014, 15.194], ["Ti", 3.25, -0.626, 15.214], ["Ti", 7.079, 2.848, 15.212], ["Ti", 8.881, 0.539, 15.204], ["Ti", 4.163, 2.213, 15.288], ["Ti", 5.803, 1.656, 17.47], ["Ti", 10.559, 0.031, 17.47], ["Ti", 2.859, 1.079, 17.471], ["Ti", 8.652, 2.214, 17.492], ["Ti", 6.703, -3.327, 17.503], ["Ti", 7.701, -0.582, 17.507], ["Ti", 4.822, -1.088, 17.509], ["Ti", 4.165, 2.217, 19.809], ["Ti", 6.094, 0.001, 19.828], ["Ti", 7.048, 2.773, 19.83], ["Ti", 8.97, 0.552, 19.828], ["Ti", 5.121, -2.772, 19.828], ["Ti", 8.007, -2.226, 19.83], ["Ti", 3.205, -0.556, 19.831], ["Ti", 4.805, -1.114, 22.15], ["Ti", 2.889, 1.112, 22.139], ["Ti", 7.686, -0.553, 22.15], ["Ti", 5.761, 1.666, 22.138], ["Ti", 10.572, -0.007, 22.138], ["Ti", 8.649, 2.218, 22.143], ["Ti", 6.73, -3.33, 22.149]], "upper_crystal": {"fills_the_heights_above_A": 23.297, "vectors_A": [[2.8828, 0.5548, 0.0], [-1.9219, 2.2192, 0.0], [0.0, 0.0, 4.6383]], "atoms_A": [["Ti", 3.204, -0.555, 19.818], ["Ti", 4.805, -1.11, 22.137]]}}, "notes_on_the_results": {"doubts": ["In r²SCAN: a crystal's potential in the slab strays from its bulk's by over 0.15 eV somewhere, so the slab may be too short.", "In PBEsol and LDA: the program warned of lost moment."]}, "run_times": ["r²SCAN relaxation between two leads, in our DFT code (105 atoms): 1,058 s on 32 vCPUs (AMD EPYC).", "r²SCAN transmission in our DFT code (161 atoms): 431 s on one H100.", "PBEsol transmission in our DFT code (161 atoms): 379 s on one H100.", "LDA transmission in our DFT code (161 atoms): 396 s on one H100."]}